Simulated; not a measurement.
{"formula": "Na14Mn2O9", "space_group": "P-3", "property": "phonon spectrum", "method": {"name": "harmonic phonons by finite displacements in r²SCAN+U", "program": "The DFT code for the forces and phonopy 4.13 for the interpolation, with our own scripts for the force constants and sums", "known_error": "In our tests of r²SCAN on magnetic insulators, mostly with a U, the highest optical frequency at Γ, without any longitudinal shift, was typically 1% from the measured one and at worst 35% (17 crystals), and the entropy, which lacks the spins' part, up to 22% too low (4)."}, "notes": ["The force constants are from frozen waves at 4 distinct wavevectors, on a superlattice that is at least 13 Å across.", "The LO–TO splitting is from Born charges and ε∞ found by perturbation theory with PBEsol+U, on the crystal as relaxed in PBEsol+U, with a U of 3.9 eV on Mn, so the longitudinal modes and the highest frequency are less sure than the rest.", "The sums over the modes are given whether or not the crystal survives to each temperature, and leave out anharmonicity, thermal expansion and the spins' part.", "An instability between the calculated wavevectors could be missed, as could a weak one to a uniform strain.", "The Debye temperature is that of a Debye spectrum with the same mean frequency, and can lie far from the usual one, which rests on the sound waves.", "The dispersion's lines are in the reciprocal axes of the conventional cell, and run from Γ up to the wave that doubles the primitive cell. A point with * is interpolated, which is least sure for the lowest branches, and can make a real mode imaginary. At ζ = 0 the longitudinal modes have their shift for that direction.", "The remaining notes are on the crystal's structure and ground state.", "In our tests on oxides of divalent Mn or Ni, the gap in r²SCAN with a U was mostly too narrow, by up to 1.8 eV.", "r²SCAN+U can choose the wrong magnetic order, or give one to a crystal that really has none."], "structure": {"cell": {"a": 6.625, "c": 9.287}, "sites": [["Na", "2c", 0, 0, 0.2522], ["Na", "6g", 0.0398, 0.36, 0.0912], ["Na", "6g", 0.0663, 0.6901, 0.4088], ["Mn", "2d", "1/3", "2/3", 0.7379], ["O", "1a", 0, 0, 0], ["O", "2d", "1/3", "2/3", 0.9615], ["O", "6g", 0.0525, 0.6953, 0.6625]], "relaxed_in": "r²SCAN+U (U = 1.7 eV on Mn)", "starting_structure": "a measured one from the Crystallography Open Database"}, "values": {"has_imaginary_modes": false, "highest_frequency_cm-1": 503, "optical_frequencies_at_gamma_cm-1": [105, 105, 114, 114, 130, 138, 138, 139, 139, 142, 144, 144, 167, 170, 172, 172, 180, 183, 183, 185, 185, 190, 210, 211, 211, 211, 215, 215, 219, 219, 223, 230, 246, 255, 255, 258, 259, 272, 272, 273, 273, 280, 280, 281, 288, 288, 289, 298, 300, 309, 309, 309, 309, 315, 315, 316, 328, 328, 336, 336, 337, 337, 354, 374, 408, 408, 419, 419, 429, 436, 490, 494], "frequencies_at_zone_boundary_cm-1": {"A": [60, 60, 63, 63, 100, 103, 126, 126, 132, 134, 134, 138, 138, 151, 156, 156, 161, 161, 162, 175, 181, 181, 190, 190, 195, 199, 209, 209, 221, 228, 230, 230, 234, 234, 244, 254, 254, 255, 258, 258, 262, 268, 270, 270, 271, 271, 275, 278, 293, 293, 297, 299, 299, 301, 312, 312, 319, 319, 325, 325, 334, 334, 344, 344, 348, 376, 389, 408, 408, 419, 419, 439, 490, 492, 496], "M": [89, 92, 102, 105, 122, 124, 125, 126, 129, 133, 133, 137, 142, 143, 151, 154, 166, 166, 169, 170, 171, 171, 182, 185, 186, 191, 192, 217, 220, 225, 227, 232, 234, 238, 241, 244, 244, 246, 251, 251, 252, 254, 265, 267, 267, 276, 278, 281, 283, 286, 291, 297, 298, 307, 308, 315, 316, 316, 318, 329, 329, 346, 355, 361, 366, 373, 381, 407, 417, 424, 427, 446, 477, 500, 501], "L": [90, 91, 101, 103, 118, 121, 123, 126, 129, 130, 135, 139, 141, 144, 151, 156, 160, 162, 165, 166, 169, 176, 183, 192, 193, 203, 204, 212, 212, 217, 225, 226, 229, 234, 239, 240, 243, 249, 251, 256, 261, 262, 267, 270, 276, 278, 280, 282, 284, 287, 293, 294, 298, 302, 306, 308, 313, 315, 316, 316, 341, 342, 355, 358, 365, 368, 388, 409, 410, 427, 427, 448, 477, 499, 503]}, "dispersion_cm-1": {"(ζ, 0, 0)": {"ζ = 0": [0, 0, 0, 105, 105, 114, 115, 130, 138, 139, 139, 141, 142, 144, 144, 167, 170, 172, 172, 180, 183, 183, 185, 186, 190, 210, 211, 211, 211, 215, 215, 219, 219, 223, 230, 246, 255, 256, 258, 259, 272, 272, 273, 278, 280, 281, 286, 288, 288, 289, 298, 300, 309, 309, 309, 312, 315, 316, 328, 328, 334, 336, 337, 337, 354, 368, 374, 408, 408, 419, 429, 436, 485, 491, 494], "ζ = 1/4*": [48, 54, 86, 108, 110, 118, 123, 129, 133, 137, 139, 143, 145, 146, 151, 155, 159, 162, 164, 169, 171, 180, 188, 192, 194, 202, 203, 210, 216, 223, 225, 226, 230, 233, 236, 240, 242, 252, 253, 261, 263, 265, 270, 272, 274, 278, 283, 284, 285, 289, 292, 294, 303, 305, 310, 314, 316, 316, 321, 326, 332, 341, 350, 356, 363, 367, 377, 407, 413, 425, 428, 437, 482, 495, 498], "ζ = 1/2": [89, 92, 102, 105, 122, 124, 125, 126, 129, 133, 133, 137, 142, 143, 151, 154, 166, 166, 169, 170, 171, 171, 182, 185, 186, 191, 192, 217, 220, 225, 227, 232, 234, 238, 241, 244, 244, 246, 251, 251, 252, 254, 265, 267, 267, 276, 278, 281, 283, 286, 291, 297, 298, 307, 308, 315, 316, 316, 318, 329, 329, 346, 355, 361, 366, 373, 381, 407, 417, 424, 427, 446, 477, 500, 501]}, "(ζ, ζ, 0)": {"ζ = 0": [0, 0, 0, 105, 105, 114, 115, 130, 138, 139, 139, 141, 142, 144, 144, 167, 170, 172, 172, 180, 183, 183, 185, 186, 190, 210, 211, 211, 211, 215, 215, 219, 219, 223, 230, 246, 255, 256, 258, 259, 272, 272, 273, 278, 280, 281, 286, 288, 288, 289, 298, 300, 309, 309, 309, 312, 315, 316, 328, 328, 334, 336, 337, 337, 354, 368, 374, 408, 408, 419, 429, 436, 485, 491, 494], "ζ = 1/3*": [97, 102, 102, 113, 113, 113, 128, 128, 129, 131, 138, 140, 140, 146, 146, 150, 160, 160, 162, 170, 170, 173, 187, 187, 194, 202, 202, 208, 208, 213, 228, 233, 233, 239, 239, 241, 243, 246, 246, 255, 256, 256, 266, 268, 268, 277, 277, 280, 288, 289, 289, 294, 294, 301, 313, 313, 313, 320, 320, 322, 329, 352, 352, 364, 364, 368, 386, 412, 412, 427, 438, 438, 474, 501, 501], "ζ = 1/2": [89, 92, 102, 105, 122, 124, 125, 126, 129, 133, 133, 137, 142, 143, 151, 154, 166, 166, 169, 170, 171, 171, 182, 185, 186, 191, 192, 217, 220, 225, 227, 232, 234, 238, 241, 244, 244, 246, 251, 251, 252, 254, 265, 267, 267, 276, 278, 281, 283, 286, 291, 297, 298, 307, 308, 315, 316, 316, 318, 329, 329, 346, 355, 361, 366, 373, 381, 407, 417, 424, 427, 446, 477, 500, 501]}, "(0, 0, ζ)": {"ζ = 0": [0, 0, 0, 105, 105, 114, 114, 130, 138, 138, 139, 139, 142, 144, 144, 167, 170, 172, 172, 180, 183, 183, 185, 185, 190, 210, 211, 211, 211, 215, 215, 219, 219, 223, 230, 246, 255, 255, 258, 261, 272, 272, 273, 273, 280, 280, 281, 288, 288, 289, 298, 300, 309, 309, 309, 309, 315, 315, 328, 328, 336, 336, 337, 337, 346, 374, 402, 408, 408, 419, 419, 429, 483, 491, 494], "ζ = 1/4*": [32, 32, 52, 88, 88, 123, 123, 131, 135, 135, 137, 139, 139, 148, 148, 159, 165, 169, 169, 175, 182, 182, 187, 187, 192, 202, 210, 210, 218, 223, 223, 225, 225, 226, 239, 250, 255, 255, 260, 264, 265, 265, 273, 273, 275, 275, 278, 284, 291, 291, 298, 300, 302, 302, 311, 311, 317, 317, 326, 326, 334, 334, 342, 342, 347, 375, 395, 408, 408, 419, 419, 435, 488, 490, 495], "ζ = 1/2": [60, 60, 63, 63, 100, 103, 126, 126, 132, 134, 134, 138, 138, 151, 156, 156, 161, 161, 162, 175, 181, 181, 190, 190, 195, 199, 209, 209, 221, 228, 230, 230, 234, 234, 244, 254, 254, 255, 258, 258, 262, 268, 270, 270, 271, 271, 275, 278, 293, 293, 297, 299, 299, 301, 312, 312, 319, 319, 325, 325, 334, 334, 344, 344, 348, 376, 389, 408, 408, 419, 419, 439, 490, 492, 496]}}, "density_of_states": {"bin_width_cm-1": 40, "percent_of_modes": [0, 1, 6, 16, 12, 12, 16, 16, 7, 4, 6, 1, 3]}, "mean_frequency_cm-1": 252, "mean_frequency_by_element_cm-1": {"Na": 212, "Mn": 201, "O": 326}, "debye_temperature_of_the_mean_frequency_K": 484, "widest_gap_cm-1": 26, "branch_groups": [{"branches": 72, "range_cm-1": [0, 448], "kinetic_energy_percent": {"Na": 58, "O": 34}}, {"branches": 3, "range_cm-1": [474, 503], "kinetic_energy_percent": {"O": 90}}], "zero_point_energy_meV_per_atom": 46.9, "vibrational_free_energy_meV_per_atom": {"50 K": 47, "100 K": 45, "200 K": 34, "298 K": 13, "600 K": -90, "1000 K": -284}, "vibrational_entropy_J_per_K_mol_atoms": {"50 K": 1.1, "100 K": 5.5, "200 K": 15.9, "298 K": 24.0, "600 K": 40.2, "1000 K": 52.7}, "isochoric_heat_capacity_J_per_K_mol_atoms": {"50 K": 3.1, "100 K": 10.5, "200 K": 18.8, "298 K": 21.8, "600 K": 24.1, "1000 K": 24.6}, "isochoric_specific_heat_at_298_K_J_per_g_K": 0.946, "mean_on_site_force_constant_N_per_m": {"Na": 68, "Mn": 165, "O": 110}, "rms_displacement_along_one_axis_at_298_K_Å": {"Na": 0.109, "Mn": 0.086, "O": 0.094}, "rms_displacement_along_one_axis_at_0_K_Å": {"Na": 0.063, "Mn": 0.044, "O": 0.061}, "rms_displacement_by_axis_at_298_K_Å": {"Na": {"c": 0.109, "perpendicular to c": 0.109}, "Mn": {"c": 0.089, "perpendicular to c": 0.085}, "O": {"c": 0.094, "perpendicular to c": 0.094}}}, "ground_state": {"method": "r²SCAN+U", "program": "dft", "energy_above_hull_meV_per_atom": 0, "magnetic_order": "ferromagnetic"}, "notes_on_the_results": {"notes": ["The optical frequencies at Γ are without the shift of the longitudinal modes, which takes none above the highest.", "The zone's boundary is listed only where a wave doubles the cell. The softest mode there has 52% of its kinetic energy on Na, 25% on Mn and 23% on O, and moves the atoms mostly perpendicular to c.", "The forces are those of its calculated ferromagnetic order at 0 K."]}, "run_times": {"this_property": ["r²SCAN+U single point, 119 runs (spin-polarised): from 16 s (25 atoms, 96 k-points) to 1.9 min (50 atoms, 48 k-points) on 16 vCPUs (AMD EPYC), summing to 2.4 h.", "PBEsol+U single point (25 atoms, 24 k-points, spin-polarised): 13 s on 4 vCPUs (AMD EPYC).", "PBEsol+U single point, 2 runs (25 atoms, spin-polarised): 14 s (144 k-points) and 14 s (150 k-points) on 16 vCPUs (AMD EPYC).", "PBEsol+U relaxation (25 atoms, 72 k-points, spin-polarised, 5 steps): 12 s on 16 vCPUs (AMD EPYC).", "PBEsol+U single point with band energies, 2 runs (25 atoms, 150 k-points, spin-polarised): 15 s (bands at 5 k-points) and 23 s (bands at 68 k-points) on 16 vCPUs (AMD EPYC).", "PBEsol+U DFPT permittivity and Born charges with their ground state (25 atoms, 81 k-points, further k-points of its own for the field's response, spin-polarised): 2.8 min on 16 vCPUs (AMD EPYC).", "phonopy, phonon spectrum and thermal properties from given force constants (25 atoms): 12 s on 4 vCPUs (AMD EPYC).", "phonopy, phonon density of states from given force constants (25 atoms): 5 s on 4 vCPUs (AMD EPYC).", "phonopy, phonon dispersion from given force constants (25 atoms): 2 s on 4 vCPUs (AMD EPYC).", "Together these used 40 vCPU-hours."]}}